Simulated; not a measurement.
{"formula": "Y6AuZn2", "space_group": "Immm", "property": "relaxed structure and formation energy", "method": {"name": "r²SCAN", "program": "dft", "known_error": "On alloys and other crystals with few anions or none in our tests, it missed measured formation enthalpies by 0.05 eV per atom and volumes by 1.5% on average. Its competing phases and elements may have used any of our builds. Put on one zero, their energies agreed within 0.13 meV per atom in nine of ten, but about one magnetic run in fifty ended in another state."}, "notes": ["A learned potential took the relaxation's first steps, and DFT finished it. No distortion of lower symmetry was looked for, except any that an order of spins or orbitals brings, so the crystal may be unstable against one.", "The values with spin–orbit coupling rest on a further run, with no atom moved. All the others leave it out.", "The hull is built from a list of measured and predicted phases of these elements, in the same method. Most of those were relaxed by a learned potential and then loosely by DFT, which in a few left the potential's cell as it was.", "In our tests the cohesive energies of 22 transition metals missed by 0.4 eV per atom on average, and a compound carries its elements' errors in proportion.", "The states at the Fermi level are averaged over about 0.1 eV.", "A label such as Y1 counts that element's sites, in the structure's order.", "The formation energy is relative to hcp Y (ferromagnetic in r²SCAN, unlike the real metal; the moments lower that metal by about 40 meV per Y atom), fcc Au and hcp Zn.", "Our list of phases has no other structure of this formula, so none was compared."], "structure": {"cell": {"a": 9.724, "b": 9.869, "c": 9.877}, "sites": [["Y", "8l", 0, 0.3253, 0.2868], ["Y", "8m", 0.176, 0, 0.2663], ["Y", "8n", 0.1931, 0.2503, 0], ["Au", "2a", 0, 0, 0], ["Au", "2d", 0.5, 0, 0.5], ["Zn", "4e", 0.3643, 0, 0], ["Zn", "4h", 0, 0.1249, 0.5]], "relaxed_in": "r²SCAN", "before_relaxation": {"source": "a calculated one from the Alexandria database", "space_group": "Immm", "cell": {"a": 9.697, "b": 9.875, "c": 9.961}, "sites": [["Y", "8l", 0, 0.3242, 0.2845], ["Y", "8m", 0.1764, 0, 0.2647], ["Y", "8n", 0.1941, 0.252, 0], ["Au", "2a", 0, 0, 0], ["Au", "2d", 0.5, 0, 0.5], ["Zn", "4e", 0.3639, 0, 0], ["Zn", "4h", 0, 0.1263, 0.5]]}}, "values": {"formation_energy_eV_per_atom": -0.35, "energy_above_hull_meV_per_atom": 69, "cohesive_energy_eV_per_atom": 3.8, "band_gap_eV": 0.0, "states_at_fermi_level_per_eV_per_atom": 0.86, "unenhanced_sommerfeld_coefficient_mJ_per_K2_per_mol_of_atoms": 2.03, "density_g_per_cm3": 6.04, "volume_Å3_per_atom": 26.33, "magnetic_order": "none", "formation_energy_with_spin_orbit_eV_per_atom": -0.359, "band_gap_with_spin_orbit_eV": 0.0, "states_at_fermi_level_with_spin_orbit_per_eV_per_atom": 0.85, "dimensions_of_bonding": 3, "is_polar": false, "nearest_neighbours_Å": {"Zn–Zn": 2.47, "Y–Zn": 2.89, "Y–Au": 3.1}, "neighbours": {"Y1": "3 Zn (1 at 2.89 and 2 at 3.02 Å), 1 Au at 3.32 Å and 9 Y at 3.45 to 3.73 Å", "Y2": "3 Zn (2 at 3.13 and 1 at 3.20 Å), 2 Au at 3.14 and 3.91 Å and 9 Y at 3.42 to 3.64 Å", "Y3": "2 Zn at 2.98 and 3.23 Å, 2 Au at 3.10 Å and 9 Y at 3.48 to 3.76 Å", "Au1": "8 Y (4 at 3.10 and 4 at 3.14 Å)", "Au2": "12 Y (4 at 3.10, 4 at 3.32 and 4 at 3.91 Å) [distorted icosahedron]", "Zn1 and Zn2": "1 Zn at 2.47 to 2.64 Å and 8 Y at 2.89 to 3.23 Å"}, "shortest_distances_of_other_pairs_Å": {"Au–Zn": 3.54}, "lowest_mixture_of_other_formulas": [{"formula": "Y2Zn", "space_group": "Pnma", "share_of_atoms": 0.667, "formation_energy_eV_per_atom": -0.273, "structure_is_from": "OQMD"}, {"formula": "Y2Au", "space_group": "Pnma", "share_of_atoms": 0.333, "formation_energy_eV_per_atom": -0.709, "structure_is_from": "the Materials Project"}], "energy_above_that_mixture_meV_per_atom": 69}, "notes_on_the_results": {"notes": ["No lower state came from starting with parallel or opposed spins."]}, "run_times": {"relaxation_and_ground_state": ["The learned potential PET-MAD, first guess at the structure, which DFT may not use (18 atoms): 12 s on 4 vCPUs (Intel Xeon).", "r²SCAN single point, 2 runs (18 atoms): 24 s (4×4×4 k-mesh, light settings) and 2.1 min (3×3×3 k-mesh, spin-polarised) on 4 vCPUs (Intel Xeon).", "r²SCAN single point, 16 runs (18 atoms): from 17 s to 75 s (both of those: 4×4×4 k-mesh, spin-polarised, light settings) on 16 vCPUs (Intel Xeon), summing to 9.1 min.", "r²SCAN relaxation (18 atoms, 96 k-points, 5 steps): 24 s on 16 vCPUs (Intel Xeon).", "r²SCAN single point with band energies (18 atoms, 96 k-points, bands at 107 k-points): 37 s on 16 vCPUs (Intel Xeon).", "r²SCAN single point with density of states (18 atoms, 45 k-points, 360-point k-mesh for the density of states): 13 s on 16 vCPUs (Intel Xeon).", "r²SCAN+SOC single point with density of states (18 atoms, 45 k-points, 360-point k-mesh for the density of states): 64 s on 16 vCPUs (Intel Xeon).", "Together these used 3.2 vCPU-hours."]}}